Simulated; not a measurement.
{"formula": "HgCdSe2", "space_group": "P-4m2", "property": "phonon spectrum", "method": {"name": "harmonic phonons by finite displacements in r²SCAN+rVV10", "program": "The DFT code for the forces and phonopy 4.13 for the interpolation, with our own scripts for the force constants and sums", "known_error": "In our tests of r²SCAN on insulators without moments, the highest optical frequency at Γ, without any longitudinal shift, was typically 1.3% from the measured one (91 crystals) and the entropy at 298 K 1.2% (62), with nine in ten within about 6 and 4%, but one soft polar mode was 30% too low."}, "notes": ["The force constants are from frozen waves at 7 distinct wavevectors, on a superlattice that is at least 12 Å across. The softest waves were calculated again with more k-points.", "The band gap in r²SCAN+rVV10 is too small for Born charges, so the LO–TO splitting is left out near Γ, and the top of each band of modes may be too low. So may the highest frequency, and any gap between the bands may be too wide or not be real.", "The sums over the modes are given whether or not the crystal survives to each temperature, and leave out anharmonicity and thermal expansion.", "An instability between the calculated wavevectors could be missed, as could a weak one to a uniform strain.", "The Debye temperature is that of a Debye spectrum with the same mean frequency, and can lie far from the usual one, which rests on the sound waves.", "The dispersion's lines are in the reciprocal axes of the conventional cell, and run from Γ up to the wave that doubles the primitive cell. A point with * is interpolated, which is least sure for the lowest branches, and can make a real mode imaginary. Without the LO–TO splitting, its longitudinal modes may be too low at ζ = 0, and any interpolated point is less sure.", "The values leave out spin–orbit coupling.", "The remaining notes are on the crystal's structure and ground state.", "With spin–orbit coupling a gap in r²SCAN+rVV10 is usually too narrow, so it needn't be nearer the real one than the gap without."], "caution": "Some of these results are doubtful; see the notes after them.", "values": {"has_imaginary_modes": null, "highest_frequency_cm-1": 195, "optical_frequencies_at_gamma_cm-1": [21, 21, 110, 142, 142, 154, 173, 183, 183], "frequencies_at_zone_boundary_cm-1": {"M": [3, 23, 23, 37, 119, 119, 167, 171, 175, 178, 178, 186], "R": [17, 20, 26, 29, 98, 109, 147, 157, 167, 177, 185, 186], "A": [18, 40, 40, 46, 112, 112, 163, 168, 180, 180, 180, 193], "X": [20, 33, 35, 43, 91, 102, 149, 166, 175, 177, 178, 193], "Z": [21, 21, 35, 35, 68, 88, 150, 150, 173, 178, 178, 192]}, "dispersion_cm-1": {"(ζ, 0, 0)": {"ζ = 0": [0, 0, 0, 21, 21, 110, 142, 142, 154, 173, 183, 183], "ζ = 1/8*": [16, 17, 22, 23, 35, 109, 144, 149, 155, 171, 182, 187], "ζ = 1/4*": [22, 27, 31, 32, 60, 109, 148, 159, 164, 169, 180, 192], "ζ = 3/8*": [21, 32, 34, 41, 80, 107, 149, 164, 172, 174, 178, 194], "ζ = 1/2": [20, 33, 35, 43, 91, 102, 149, 166, 175, 177, 178, 193]}, "(ζ, ζ, 0)": {"ζ = 0": [0, 0, 0, 21, 21, 110, 142, 142, 154, 173, 183, 183], "ζ = 1/8*": [18, 21, 23, 35, 44, 109, 148, 154, 157, 169, 183, 189], "ζ = 1/4*": [22, 22, 34, 47, 78, 110, 159, 165, 166, 173, 183, 193], "ζ = 3/8*": [13, 22, 30, 42, 105, 116, 166, 168, 175, 176, 185, 189], "ζ = 1/2": [3, 23, 23, 37, 119, 119, 167, 171, 175, 178, 178, 186]}, "(0, 0, ζ)": {"ζ = 0": [0, 0, 0, 21, 21, 110, 142, 142, 154, 173, 183, 183], "ζ = 1/8*": [9, 9, 22, 23, 23, 108, 143, 143, 156, 177, 182, 182], "ζ = 1/4*": [16, 16, 28, 28, 42, 102, 146, 146, 162, 181, 181, 184], "ζ = 3/8*": [20, 20, 33, 33, 59, 94, 148, 148, 170, 179, 179, 190], "ζ = 1/2": [21, 21, 35, 35, 68, 88, 150, 150, 173, 178, 178, 192]}}, "density_of_states": {"bin_width_cm-1": 10, "percent_of_modes": [0, 3, 15, 11, 6, 0, 1, 1, 2, 4, 7, 2, 0, 0, 2, 8, 11, 13, 10, 7]}, "mean_frequency_cm-1": 112, "mean_frequency_by_element_cm-1": {"Hg": 58, "Cd": 98, "Se": 147}, "debye_temperature_of_the_mean_frequency_K": 216, "widest_gap_cm-1": 23, "branch_groups": [{"branches": 6, "range_cm-1": [0, 119], "kinetic_energy_percent": {"Hg": 44, "Cd": 35, "Se": 21}}, {"branches": 6, "range_cm-1": [142, 195], "kinetic_energy_percent": {"Se": 79, "Cd": 15}}], "zero_point_energy_meV_per_atom": 20.9, "vibrational_free_energy_meV_per_atom": {"50 K": 18, "100 K": 9, "200 K": -23, "298 K": -66, "600 K": -244, "1000 K": -539}, "vibrational_entropy_J_per_K_mol_atoms": {"50 K": 11.7, "100 K": 22.8, "200 K": 37.7, "298 K": 47.2, "600 K": 64.4, "1000 K": 77.1}, "isochoric_heat_capacity_J_per_K_mol_atoms": {"50 K": 12.3, "100 K": 19.4, "200 K": 23.3, "298 K": 24.2, "600 K": 24.7, "1000 K": 24.9}, "isochoric_specific_heat_at_298_K_J_per_g_K": 0.205, "mean_on_site_force_constant_N_per_m": {"Hg": 67, "Cd": 87, "Se": 113}, "rms_displacement_along_one_axis_at_298_K_Å": null, "rms_displacement_along_one_axis_at_0_K_Å": null, "rms_displacement_by_axis_at_298_K_Å": null}, "structure": {"cell": {"a": 4.336, "c": 6.105}, "sites": [["Hg", "1a", 0, 0, 0], ["Cd", "1c", 0.5, 0.5, 0.5], ["Se", "2g", 0, 0.5, 0.2529]], "relaxed_in": "r²SCAN+rVV10", "starting_structure": "a calculated one from the Materials Project"}, "ground_state": {"method": "r²SCAN+rVV10", "program": "dft", "energy_above_hull_meV_per_atom": 17, "magnetic_order": "none"}, "notes_on_the_results": {"notes": ["With so small a gap the electrons are smeared by 0.15 eV, as a metal's are, which can put some of them across it.", "The mode of 3 cm⁻¹ at M is within the calculation's noise of zero, and so might be imaginary.", "The zone's boundary is listed only where a wave doubles the cell. The softest mode there has 86% of its kinetic energy on Hg and 14% on Se, and moves the atoms mostly along c. Hg moves furthest.", "A mode at Γ or on the zone's boundary is too soft, beside the calculation's noise, to be sure of its frequency or that it's real, so the displacements are unsettled and may be far off, and the sums at 50 to 200 K are less sure than the rest.", "The remaining notes are on the crystal's structure and ground state.", "In r²SCAN+rVV10, a gap as narrow as this crystal's is often half the real one, or less."]}, "run_times": {"this_property": ["r²SCAN+rVV10 single point, 2 runs (4 atoms): 25 s (1,200 k-points) and 38 s (1,260 k-points) on 4 vCPUs (AMD EPYC).", "r²SCAN+rVV10 single point, 84 runs: from 17 s (4 atoms, 3,200 k-points) to 3.0 min (20 atoms, 252 k-points) on 16 vCPUs (AMD EPYC), summing to 97 min.", "phonopy, phonon spectrum and thermal properties from given force constants, 2 runs (4 atoms): 1 s each on 4 vCPUs (Intel Xeon).", "phonopy, phonon density of states from given force constants (4 atoms): 1 s on 4 vCPUs (Intel Xeon).", "phonopy, phonon dispersion from given force constants (4 atoms): 1 s on 4 vCPUs (Intel Xeon).", "Together these used 26 vCPU-hours."]}}